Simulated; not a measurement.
{"formula": "WMoS4", "space_group": "P-3m1", "property": "point defect", "of": {"defect": "interstitial H"}, "method": {"name": "DD-RSH-CAM supercell at one k-point, with the atoms held where r²SCAN+rVV10 left them after a search in PBEsol, and corrected for its size", "program": "VASP 6.6.1, with our DFT code for the band gap and the permittivities, and pydefect 0.10.1 for the correction", "known_error": "This sort of defect wasn't checked systematically, but donors' levels deeper than 0.1 eV were 0.4 eV from measured ones on average, and anion vacancies' 0.2 eV."}, "notes": ["Charges from +1 to −1 were calculated, in a supercell of 108 atoms whose images lie 9.5 Å apart. There, at one mean-value k-point, away from Γ, VASP relaxed twelve defect structures with PBEsol, and then, with r²SCAN+rVV10, the best at each charge that the defect held. A relaxation stops, often at its first step in the second functional, once it is predicted to gain under 4 meV more in the first or 8 meV in the second, and that gain is counted. One that runs out of steps may have up to 50 meV left. The size correction (after Kumagai and Oba) uses a static permittivity of 5.6 to 14.0 by axis.", "Only its likeliest places were calculated, so a lower one may have been missed. Only the nearest neighbours are listed, so longer bonds may be left out."], "caution": "Some of these results are doubtful; see the notes after them.", "structure": {"cell": {"a": 3.172, "c": 24.925}, "sites": [["W", "2d", "1/3", "2/3", 0.1253], ["Mo", "2d", "1/3", "2/3", 0.6247], ["S", "2d", "1/3", "2/3", 0.3128], ["S", "2d", "1/3", "2/3", 0.4377], ["S", "2d", "1/3", "2/3", 0.8121], ["S", "2d", "1/3", "2/3", 0.9374]], "relaxed_in": "r²SCAN+rVV10", "starting_structure": "a calculated one from the Alexandria database"}, "values": {"host_band_gap_eV": 1.41, "stable_charges": null, "transition_levels": [{"charges": "+1/-1", "above_valence_band_eV": null, "below_conduction_band_eV": null}]}, "ground_state": {"method": "r²SCAN+rVV10", "program": "our DFT code", "energy_above_hull_meV_per_atom": 0, "magnetic_order": "none"}, "notes_on_the_results": {"notes": ["VASP then ran DD-RSH-CAM on four of the defect's structures and on the perfect cell, with the atoms held. Those are the states that were stable in r²SCAN or might become so, and the hybrid hasn't tested any other charge. The valence-band top is the perfect cell's highest level, moved by r²SCAN's step from its k-point to the true top, and the gap of 1.4 eV is DD-RSH-CAM's by our DFT code. These values leave out spin–orbit coupling, which narrows the ground state's gap by 0.02 eV. DD-RSH-CAM's share of exact exchange falls from 100% at short range to 9% at long range, which is the inverse of the crystal's electronic permittivity, and is half way between at 0.3 Å. Where a band edge is made of d levels whose shell isn't full, DD-RSH-CAM's gap can be far too wide: by 1 to 3 eV in the monoxides from MnO to NiO (Liu et al., 2020, J. Phys.: Condens. Matter 32, 015502). In our tests it is 0.7 eV too wide in TiO₂, whose shell is empty, and in LiCoO₂, whose cobalt has no moment, it is 6.5 eV where HSE06 gives 4.2.", "The study in r²SCAN has these doubts. At a charge of 0 the search missed a lower structure, that of the next charge, so its energy and levels aren't settled. That charge may be the lowest in mid-gap, so the energy there isn't settled. H is bonded at −1 as it is at +1, so it isn't a hydride there, and the two electrons are on the host. The hybrid ran only on its structures, so a level beside a charge of 0 isn't settled here either.", "As the Fermi level rises through the gap, the defect's charge seems to go from +1 to −1. (+1/−1) isn't settled, and came out 1.14 eV above the valence-band top and 0.27 eV below the conduction-band bottom. It takes more than one electron at once, but there the charge 0 lies 0.10 eV higher, so near that a negative U isn't shown.", "Counting from the valence-band top, the study from r²SCAN+rVV10's energies, in HSE06's gap of 1.3 eV, has (+1/−1) at 0.95 eV. That puts (+1/−1) 0.40 eV below HSE06's conduction-band bottom. Not all of that study's levels are settled.", "At a charge of +1, it has 1 S at 1.38 Å. At a charge of −1, it has 1 S at 1.45 Å.", "Not every starting structure settled in the search for a distortion that traps an electron at a charge of +1, so a lower state at a charge of 0 may have been missed. In r²SCAN+rVV10 the lowest state at a charge of −1 came from the proton's own structure, and lies 0.60 eV below the best from the other starting structures. From +1 to that state the H stays bonded to S, and one Mo–S bond lengthens from 2.38 to 2.70 Å.", "The remaining notes are on the crystal's structure and ground state.", "The crystal's relaxation moved far from the starting structure.", "At its size, the gap in r²SCAN+rVV10 is typically 20 to 40% too narrow, by our tests, and can be under half the real one."]}, "run_times": {"this_property": ["Our DFT code, r²SCAN DFPT permittivity and Born charges with their ground state (12 atoms, 144 k-points, further k-points of its own for the field's response): 18 s on 16 vCPUs (AMD EPYC).", "Our DFT code, RPA@r²SCAN dielectric matrix at one q-point with its ground state (12 atoms, 9 k-points, 906 empty bands, 150 eV screening cutoff): 21 s on 16 vCPUs (AMD EPYC).", "Our DFT code, DD-RSH-CAM single point, 2 runs (12 atoms, 144 k-points): 1.9 to 2.2 min each on 16 vCPUs (AMD EPYC).", "Our DFT code, DD-RSH-CAM's screened stand-in single point with band energies (12 atoms, 144 k-points, bands at 1 k-point): 2.5 min on 16 vCPUs (AMD EPYC).", "Our DFT code, r²SCAN single point, 2 runs (12 atoms): 4 s (49 k-points) and 21 s (225 k-points) on 4 vCPUs.", "Our DFT code, r²SCAN single point with band energies (12 atoms, 144 k-points, bands at 122 k-points): 8 s on 16 vCPUs (AMD EPYC).", "Our DFT code, r²SCAN single point with band energies, 3 runs (12 atoms, 144 k-points): from 6 s (bands at 21 k-points) to 20 s (bands at 17 k-points) on 4 vCPUs, summing to 34 s.", "Our DFT code, HSE06 single point with band energies (12 atoms, 144 k-points, bands at 1 k-point): 1.9 min on 16 vCPUs (AMD EPYC).", "Our DFT code, HSE06 single point (12 atoms, 144 k-points): 61 s on 16 vCPUs (AMD EPYC).", "Our DFT code, r²SCAN DFPT Γ-point phonons, permittivity and Born charges with their ground state (12 atoms, 144 k-points, further k-points of its own for the field's response): 44 s on 16 vCPUs (AMD EPYC).", "pydefect, finite-size charge corrections, 22 runs: 2 to 7 s each on 4 vCPUs (Intel Xeon), summing to 59 s.", "Its runs, timed or not, include those on the perfect crystal, and the semilocal search for the defect's structures."]}}